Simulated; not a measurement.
{"formula": "BaZnAsF", "space_group": "P4/nmm", "property": "point defect", "of": {"defect": "Co on Zn's site"}, "method": {"name": "r²SCAN supercell at one k-point, searched from several starting structures in PBEsol, relaxed in VASP, given its energies by single points in our DFT code, corrected for its size, and set against HSE06's band edges", "program": "VASP 6.6.1 for the supercells' structures, with our DFT code for their energies, our DFT code for the band edges and the permittivity, and pydefect 0.10.1 for the correction", "known_error": "Twenty-nine levels of Ti to Cu, nearly all in tetrahedral semiconductors, were 0.2 eV from measured ones on average, but both in gaps of over 3.5 eV were 0.8 too high; formation energies were 0.5 eV off for Schottky and Frenkel pairs, nearly all in halides, and a like calculation of neutral oxygen vacancies was 0.8 eV off. All those tests but the oxygen vacancies' had VASP's energies for the supercells, and not our DFT code's. The cells weren't relaxed again in our DFT code, which would usually change the energies only slightly."}, "notes": ["Charges from +3 to −3 were calculated, in a supercell of 48 atoms whose images lie 9.5 Å apart. There, at one mean-value k-point, away from Γ, VASP relaxed 39 defect structures with PBEsol, and then, with r²SCAN, the best at each charge that the defect held. A relaxation stops, often at its first step in the second functional, once it is predicted to gain under 4 meV more in the first or 8 meV in the second, and that gain is counted. One that runs out of steps may have up to 50 meV left. The size correction (after Kumagai and Oba) uses a static permittivity of 13.5 to 17.8 by axis.", "F₂ is taken as no richer than at 1000 K and 1 bar, and all else is at 0 K."], "caution": "Some of these results are doubtful; see the notes after them.", "structure": {"origin_choice": 2, "cell": {"a": 4.234, "c": 9.566}, "sites": [["Ba", "2c", 0.25, 0.25, 0.3366], ["Zn", "2a", 0.75, 0.25, 0], ["As", "2c", 0.25, 0.25, 0.8455], ["F", "2b", 0.75, 0.25, 0.5]], "relaxed_in": "r²SCAN", "starting_structure": "a calculated one from the Materials Project"}, "values": {"host_band_gap_eV": 1.01, "stable_charges": [0, -1], "transition_levels": [{"charges": "0/-1", "above_valence_band_eV": 0.96, "below_conduction_band_eV": 0.05}], "formation_energy_with_fermi_level_at_valence_band_top_eV": {"+3": 1.26, "+2": 0.82, "+1": 0.42, "0": 0.4, "-1": 1.36}, "formation_energy_with_fermi_level_in_mid_gap_eV": 0.4, "growth_for_these_energies": {"favours_the_defect": "most", "chemical_potentials_from_elements_at_0_K_eV": {"Co": 0.0, "Zn": -0.62}, "in_equilibrium_with": ["solid BaF₂ from the Materials Project", "solid BaCo₂As₂ from the Materials Project"]}, "unpaired_electrons": {"0": 3, "-1": 2}}, "ground_state": {"method": "r²SCAN", "program": "our DFT code", "energy_above_hull_meV_per_atom": 0, "magnetic_order": "none"}, "notes_on_the_results": {"notes": ["Aligned by the mean electrostatic potential, HSE06's valence-band top lies 0.23 eV below r²SCAN's, and its conduction-band bottom 0.19 eV above r²SCAN's, whose gap is 0.59 eV with the supercell's settings. Unless it is said below, a deep level stays put while those edges move, so its depth changes by that edge's shift.", "The formation energies and levels are from single points in our DFT code with r²SCAN, at the same k-point, on the structures that VASP relaxed: the perfect cell's and the defect's at charges of +3, +2, +1, 0, −1, −2 and −3. The elements' energies are our DFT code's too, as the chemical potentials are. The structures, the spins and the orbitals that decide which states count are VASP's. So are r²SCAN's own gap and band edges above.", "No positive state was found to be stable in the gap (though the crossing (+1/0) lies only 0.02 eV inside the valence band).", "At a charge of 0, with three unpaired electrons and 87% of the atoms' spin on one Co, it has 4 As at 2.55 Å and 4 Zn at 2.98 Å, where Zn had 4 As at 2.58 Å and 4 Zn at 2.99 Å. At a charge of −1, with two unpaired electrons and 97% of the atoms' spin on one Co, it has 4 As at 2.55 to 2.68 Å and 4 Zn at 2.89 Å, where Zn had 4 As at 2.58 Å and 4 Zn at 2.99 Å.", "At a charge of +3 at least one starting structure didn't settle, or rearranged the whole cell, and is left out. Where Co has a partly filled d or f shell, its levels are less sure, since r²SCAN misplaces such a shell.", "With the Fermi level at the valence-band top, the formation energy is 3.70 eV at a charge of −2 and 5.99 eV at −3. By these runs those charges are never stable, and in a larger cell the defect may not keep them.", "At a charge of +2, where it isn't stable, the last carriers may be the band's own, which only so small a cell holds near the defect. The level (0/−1) lies inside r²SCAN's own conduction band, and would leave the gap if it moved with that edge to HSE06's. The level (0/−1) lies so near the conduction-band bottom that the charge −1 may not be stable. Only the nearest neighbours are listed, so longer bonds may be left out.", "The remaining notes are on the crystal's structure and ground state.", "At its size, the gap in r²SCAN is typically 20 to 40% too narrow, by our tests, and can be under half the real one."]}, "run_times": {"this_property": ["Our DFT code, r²SCAN single point, 9 runs: from 8 s (8 atoms, 64 k-points) to 1.8 min (48 atoms, 1 k-point, spin-polarised, charged cell) on 4 vCPUs, summing to 6.6 min.", "Our DFT code, HSE06 single point (8 atoms, 147 k-points): 38 s on 16 vCPUs (AMD EPYC).", "Our DFT code, r²SCAN single point with band energies (8 atoms, 147 k-points, bands at 4 k-points): 7 s on 4 vCPUs (AMD EPYC).", "Our DFT code, r²SCAN DFPT Γ-point phonons, permittivity and Born charges with their ground state (8 atoms, 256 k-points, further k-points of its own for the field's response): 78 s on 16 vCPUs (AMD EPYC).", "pydefect, finite-size charge corrections, 44 runs: 2 to 3 s each on 4 vCPUs, summing to 99 s.", "Its runs, timed or not, include those on the perfect crystal, and any on an element, but not those behind its hull of competing phases."]}}